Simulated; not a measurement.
{"property": "adsorption energy", "adsorbate": "CoCp(CO)2", "adsorbate_name": "dicarbonyl(cyclopentadienyl)cobalt", "adsorbate_formula": "C7H5CoO2", "surface": "bare monoclinic HfO₂(-111)", "series": ["Adsorption of compounds of Co on bare monoclinic HfO₂(-111), changing the ligands", "Adsorption of CoCp(CO)2 on bare oxides, changing the oxide", "Adsorption of CoCp(CO)2 on monoclinic HfO₂(-111), changing how the surface is ended"], "definition": "The energy of the slab with one adsorbate, less those of the relaxed clean slab and the free adsorbate, so that a negative one means binding. It has no zero-point, thermal or spin–orbit term.", "method": "Plane-wave PAW DFT, with a dipole correction and Gaussian smearing of 0.01 eV, extrapolated to none. r²SCAN+rVV10 relaxed the slabs at a cutoff of 570 eV with the Γ point. rev-vdW-DF2, RPBE-D3, HSE06-D3 and ωB97M-V are self-consistent single points on those structures, at 510 eV (570 for ωB97M-V). D3 is the dftd3 library's, with zero damping for RPBE and Becke–Johnson damping for HSE06. The free adsorbate is in a box, at Γ, relaxed from a conformer that the learned potential OrbMol chose. The DFT code's cutoffs are the middle of a smooth edge, and its single points have its search for lower electronic states. The slab's runs have no spin, and that with the adsorbate was tested for a magnetic state.", "slab": "The slab was cut from the bulk crystal, with 3 trilayers, of which the lowest is held. Its back is bare and relaxed. Its cell has 72 O and 36 Hf, and one adsorbate on one side, which is 0.76 per nm².", "search": "The learned potential PET-MAD with D3 and another learned potential proposed poses from 240 starts and 48 further moves. DFT took a few steps in 14 trials, and went on to relax 4. The search was for the whole molecule, and didn't look for its reactions, whose products may lie much lower. A further search with PET-MAD, from 80 more starts, let the molecule's ligands slip on its metal, and DFT's trials include its best whole poses. Starts were put in contact, so a barrier may lie between the gas and a structure here.", "known_errors": "Against 25 measured energies of small molecules on bare MgO, TiO₂ and ZnO, r²SCAN+rVV10 passed our check. It missed them by 0.12 eV on average (20% of their mean), always binding too strongly, and changes between like cases by 0.08 eV (23%). The other methods' errors in the energies were 9% in rev-vdW-DF2, 17% in RPBE-D3, 24% in HSE06-D3 and 19% in ωB97M-V. None of those adsorbates had Co, so this case counts as unchecked. In 76 adsorptions of molecules on silicon and, less often, its oxide and nitride, mostly weak ones, the mean differences from our values corrected to CCSD(T) were 8% (0.05 eV) for r²SCAN+rVV10, 10% for rev-vdW-DF2, 12% for ωB97M-V, 15% for RPBE-D3 and 17% for HSE06-D3. In 70 random cases, two searches that were at least as thorough as this one differed by over 0.05 eV in five (by up to 1.2 eV, or about 50%), and in a sixth only one of them found a minimum with the molecule whole. So a lower structure is missed in a few per cent or more. In 25 cases, 1.3 to 2 times the area moved the energy by 0.02 eV on average (1%), and 0.19 at most. In 27 cases on nine crystalline faces, a slab half as thick again moved it by 0.01 eV on average (1%) and 0.08 at most, but on rutile TiO₂(110) the thickness moved it by up to 0.3 eV (12%).", "adsorption_energy_eV": {"r²SCAN+rVV10": -1.62, "rev-vdW-DF2": -1.16, "RPBE-D3": -0.67, "HSE06-D3": -1.57, "ωB97M-V": -1.5}, "agreement": "The 5 functionals agree on the sign. They span 0.95 eV, or 59% of r²SCAN+rVV10's value.", "log10_of_the_desorption_rate_per_s": {"about": "Only an estimate, which takes the binding energy for the barrier. Its prefactor of 1e16 per second is assumed, and could be off by two or three powers of ten. Each 0.1 eV of error in the energy is about another, and r²SCAN+rVV10 mostly binds too strongly, so the true rate is probably higher, and may lie outside the range. A reaction may come first.", "150 °C": {"r²SCAN+rVV10": -3, "range_over_the_functionals": [-3, 8]}, "300 °C": {"r²SCAN+rVV10": 2, "range_over_the_functionals": [2, 10]}}, "in_r²SCAN+rVV10": {"geometry": {"about": "A bond here is a distance within 0.4 Å of the sum of two covalent radii, or 0.3 Å with H.", "binding": "2 of its O are each bonded to 1 Hf of the surface; 1 of its C is bonded to 1 O of the surface; its Co is bonded to 1 Hf of the surface.", "bonds_to_the_surface": {"adsorbate O (which had bonds to 1 C) to surface Hf (which had bonds to 6 O)": {"ang": [2.13, 2.32], "bond_index_ICOBI": [0.52, 0.29]}, "adsorbate C (which had bonds to 1 Co and 1 O) to surface O (which had bonds to 2 Hf)": {"ang": [1.34], "bond_index_ICOBI": [1.13]}, "adsorbate Co (which had bonds to 7 C) to surface Hf (which had bonds to 6 O)": {"ang": [3.35], "bond_index_ICOBI": [null]}}, "height_of_its_lowest_O_over_the_outermost_O_ang": 0.75, "its_most_changed_bonds_free_and_adsorbed_ang": {"C–O": [[1.15, 1.291], [1.15, 1.191]], "Co–C": [[1.714, 1.847], [1.716, 1.653], [2.052, 2.107], [2.063, 2.09]], "C–C": [[1.441, 1.413], [1.405, 1.433], [1.437, 1.413], [1.415, 1.429]]}, "angles_free_and_adsorbed_deg": {"at its bonded C": [[179.8], [123.2]]}, "largest_move_in_the_slab_but_for_H_ang": {"O": 0.36}, "shortest_distance_to_its_periodic_images_ang": 7.13}, "parts_of_the_energy_eV": {"straining_the_slab": 1.83, "straining_the_adsorbate": 2.14, "joining_the_two_in_those_shapes": -5.59}, "rVV10's_term_within_the_whole_eV": -0.66, "bader_charges_e": {"net_on_the_adsorbate's_atoms": -0.1, "at_its_closest_bonds_before_and_after": {"adsorbate O (which had bonds to 1 C)": [-1.19, -1.24], "adsorbate C (which had bonds to 1 Co and 1 O)": [0.97, 1.26], "surface O (which had bonds to 2 Hf)": [-1.25, -1.3], "adsorbate Co (which had bonds to 7 C)": [0.67, 0.61]}}, "dipole_of_the_free_adsorbate_debye": 3.1, "shift_of_the_vacuum_level_on_adsorption_eV": -0.28, "other_relaxed_structures": [{"binding": "2 of its O are each bonded to 1 Hf of the surface; 1 of its C is bonded to 1 O of the surface; its Co is bonded to 1 Hf of the surface.", "closest_bonds": ["adsorbate O (which had bonds to 1 C) to surface Hf (which had bonds to 6 O), 2.19 Å", "adsorbate C (which had bonds to 1 Co and 1 O) to surface O (which had bonds to 2 Hf), 1.34 Å"], "energy_from_the_same_zero_eV": -1.56}, {"binding": "2 of its O are each bonded to 1 Hf of the surface.", "closest_bonds": ["adsorbate O (which had bonds to 1 C) to surface Hf (which had bonds to 6 O), 2.51 Å", "adsorbate O (which had bonds to 1 C) to surface Hf (which had bonds to 6 O), 2.59 Å"], "energy_from_the_same_zero_eV": -1.23}], "structure": {"about": "In Å, from the slab's nearest atom, with z along the outward normal.", "cell_ang": [[11.87, 0.0, 0.0], [-4.945, 11.033, 0.0], [0.0, 0.0, 30.0]], "adsorbate": ["Co -1.22 -1.83 1.83", "C -2.11 -3.30 2.99", "C -1.49 -2.34 3.84", "C -2.09 -1.08 3.57", "C -3.09 -1.28 2.57", "C -3.12 -2.65 2.22", "H -1.84 -4.35 2.93", "H -0.68 -2.52 4.53", "H -1.82 -0.13 4.01", "H -3.68 -0.50 2.12", "H -3.79 -3.13 1.52", "C 0.07 -2.61 1.15", "O 1.00 -3.17 0.67", "C -0.90 -0.23 0.97", "O -1.67 0.80 1.09"], "nearest_atoms_of_the_slab": ["O 0.00 0.00 0.00", "Hf -1.71 1.24 -1.00", "Hf 0.95 -4.00 -1.49", "O -3.40 -4.35 -0.56", "O -2.80 -0.73 -0.83", "O 2.92 -4.46 -0.76", "O -0.23 -2.19 -1.59", "O -0.97 -4.52 -1.05", "O -6.30 -3.43 -0.11", "O -2.75 3.08 -0.60", "O -0.29 2.77 -0.99", "Hf -2.20 -2.75 -1.23", "O 2.19 -2.44 -2.26", "Hf 1.09 -0.64 -1.70", "O 2.87 -0.66 -0.59", "Hf 4.05 -2.56 -1.00", "Hf -5.23 -4.24 -1.56", "O -0.61 0.42 -2.54", "O -4.27 -2.35 -2.05", "O -3.45 1.29 -2.26", "Hf -4.68 -0.33 -1.59"]}}, "orbital_levels_from_the_vacuum_eV": {"about": "A thin slab's edges differ from a thick crystal's, and may be those of either face. An empty level within 1.2 eV of the vacuum is left out.", "r²SCAN+rVV10": {"clean_slab_over_the_whole_zone": {"highest_filled": -6.84, "lowest_empty": -2.36}, "free_adsorbate": {"highest_filled": -5.24, "lowest_empty": -2.22}, "clean_slab_on_the_mesh": {"highest_filled": -6.86, "lowest_empty": -2.3}, "with_the_adsorbate_on_the_mesh": {"highest_filled": -5.21, "lowest_empty": -2.12, "shares_of_those_on_the_adsorbate": [0.89, 0.52]}}, "HSE06": {"clean_slab_over_the_whole_zone": {"highest_filled": -7.52, "lowest_empty": -1.91}, "free_adsorbate": {"highest_filled": -5.78, "lowest_empty": -1.35}, "with_the_adsorbate_on_the_mesh": {"highest_filled": -5.76, "lowest_empty": -1.71, "shares_of_those_on_the_adsorbate": [0.89, 0.17]}}}, "runs_below": "They are those on the slab with its adsorbate, and any that ran out of memory. The references' had like inputs, and are left out with their warnings. The first steps were stopped after six on purpose, which the DFT code can call a failure.", "run_times": ["relaxations with a learned potential, and not DFT (123 atoms): 42 s on one shared H100.", "search for poses with the learned potential PET-MAD-S 1.6.0 and D3, 2 runs (123 atoms): 1,237 to 2,155 s each on 16 vCPUs (AMD EPYC).", "r²SCAN+rVV10 first steps from several poses in the DFT code, 4 runs (123 atoms): 309 to 705 s each on 8 vCPUs (AMD EPYC, Intel Xeon).", "r²SCAN+rVV10 relaxation, 6 runs (123 atoms): 347 to 927 s each on 8 vCPUs (AMD EPYC, Intel Xeon).", "run in the DFT code that needed more memory, 3 runs: 313 to 521 s each on 8 vCPUs (AMD EPYC, Intel Xeon).", "r²SCAN+rVV10 single point, 3 runs (123 atoms): 372 to 572 s each on 16 vCPUs (AMD EPYC, Intel Xeon).", "rev-vdW-DF2 and RPBE single points (123 atoms): 91 s on 8 vCPUs (AMD EPYC).", "HSE06 single point (123 atoms): 20 s on one H200.", "ωB97M-V single point (123 atoms): 36 s on one H200."]}